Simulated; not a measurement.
{"material": "amorphous Zr₀.₉Mg₀.₁O₁.₉ on GaN", "family": "amorphous insulators on GaN and silicon carbide", "design": {"channel": "GaN", "host": "Zr", "guest": "Mg", "share": 0.1, "nitrogen": 0}, "what": "one cell of amorphous Zr₀.₉Mg₀.₁O₁.₉", "formula": "Mg4Zr32O68", "method": "Quenched from the melt with the learned potential PET-MAD, which also gave the vibrations, and relaxed with its cell in r²SCAN (our DFT code). The gap with vibrations is from one snapshot, so its difference from the gap at rest is noisy. A gap is at Γ. It passes over one filled level for every 20 anions, and up to as many empty ones that are spread over fewer than ten atoms. The optical permittivity is from r²SCAN in VASP.", "check_against_measurements": {"summary": "Barriers for holes were compared with 18 photoemission values from three groups, mostly of simple oxides on GaN. A change of insulator within one group's values was 0.63 eV off, against 1.03 eV for predicting no change, but among the metal oxides alone it was hardly better than predicting no change. Barriers for electrons failed the same check (1.6 eV off, no better than no change), and oxynitrides, the interface's own dipole and the other properties are unchecked.", "properties": {"barrier for holes": {"bar": "missed, with an error in a change of 0.63 eV, where 0.5 was allowed and predicting no change gives 1.03", "least_change_taken_as_resolved": "0.65 eV"}}, "failed": {"barrier for electrons": "an error in a change of 1.63 eV, against a bar of 0.50 and 1.60 for predicting no change"}}, "known_limit": "Against 12 measured cases on GaN and SiC, ten of this method's conduction edges were within about 0.8 eV, as often high as low. MgO's was about 3 eV too low, and that of an oxide of Al and Ti 1.5 eV too high. So a change in the barrier for electrons between insulators was no better than predicting none.", "caveats": ["By our own rule, a cell is partly crystallised if its cations' strongest Bragg peak is over half a perfect crystal's. Glassy ones have 0.15 to 0.4 of it, and some lie between.", "The hybrid's gaps of these glasses can miss those of real films by about 2 eV either way. Silica's is 9.9 eV against a measured 8.9 (Afanas'ev and Stesmans, 2000), and MgO's barriers on GaN are 2.3 eV for holes and 0.1 for electrons, against a measured 1.2 and 2.8 (Supardan and colleagues, 2019)."], "quench_ps": 14.4, "partly_crystallised": false, "density_g_cm3": 5.126, "optical_permittivity_zz": 4.365, "gap_ev": {"r2scan": 4.151, "hse06": 5.207, "dielectric_dependent_pbe0": 5.777, "dielectric_dependent_pbe0_with_vibrations": 5.476}, "cations": {"Mg": {"anions_around": 5.0, "median_bond_angstrom": 2.048}, "Zr": {"anions_around": 6.406, "median_bond_angstrom": 2.122}}, "largest_force_left_ev_angstrom": 0.03, "structure_from_learned_potential": {"lattice_angstrom": [[11.015, 0.0, 0.0], [0.0, 11.015, 0.0], [0.0, 0.0, 11.015]], "sites_fractional": [["O", 0.2011, 0.6749, 0.0618], ["O", 0.2955, 0.6773, 0.2686], ["O", 0.1514, 0.7673, 0.8405], ["O", 0.3605, 0.3175, 0.0091], ["O", 0.8828, 0.3296, 0.0195], ["O", 0.0011, 0.8065, 0.003], ["Zr", 0.9284, 0.7974, 0.372], ["Zr", 0.8029, 0.7246, 0.6552], ["Zr", 0.7417, 0.2621, 0.2635], ["O", 0.7383, 0.0634, 0.5274], ["Zr", 0.6322, 0.4434, 0.7013], ["O", 0.9335, 0.221, 0.2672], ["O", 0.7825, 0.7871, 0.214], ["Zr", 0.6543, 0.9562, 0.86], ["Zr", 0.4358, 0.1723, 0.7563], ["O", 0.6046, 0.29, 0.1413], ["Zr", 0.1963, 0.8298, 0.1707], ["O", 0.1003, 0.3389, 0.7572], ["O", 0.1371, 0.2164, 0.103], ["O", 0.1302, 0.9657, 0.6942], ["Zr", 0.812, 0.4658, 0.9214], ["Zr", 0.7565, 0.605, 0.1977], ["Zr", 0.5, 0.9288, 0.0973], ["O", 0.5327, 0.8625, 0.2618], ["O", 0.9676, 0.5318, 0.8314], ["O", 0.4196, 0.0896, 0.1461], ["Zr", 0.1624, 0.7872, 0.632], ["O", 0.139, 0.4613, 0.0247], ["O", 0.3429, 0.4227, 0.4965], ["O", 0.806, 0.2777, 0.4522], ["Mg", 0.0284, 0.4847, 0.6673], ["O", 0.3588, 0.0566, 0.6417], ["O", 0.2537, 0.1768, 0.8442], ["O", 0.1729, 0.6014, 0.6181], ["Zr", 0.2884, 0.1343, 0.024], ["O", 0.2835, 0.9158, 0.3055], ["Zr", 0.5258, 0.4183, 0.0394], ["O", 0.0132, 0.0852, 0.864], ["O", 0.96, 0.7966, 0.6996], ["Mg", 0.6028, 0.6753, 0.8541], ["O", 0.1876, 0.198, 0.5515], ["O", 0.5957, 0.6097, 0.2889], ["O", 0.6236, 0.387, 0.89], ["Zr", 0.0532, 0.6264, 0.9559], ["Zr", 0.2744, 0.054, 0.4578], ["Zr", 0.3453, 0.5417, 0.6516], ["Mg", 0.0293, 0.3593, 0.1347], ["O", 0.7535, 0.1156, 0.8404], ["O", 0.5238, 0.8102, 0.9345], ["O", 0.0204, 0.8751, 0.2202], ["Zr", 0.4652, 0.8932, 0.6469], ["O", 0.4098, 0.5707, 0.0213], ["Zr", 0.3365, 0.7158, 0.9163], ["Zr", 0.1041, 0.1565, 0.715], ["O", 0.9007, 0.5823, 0.0559], ["O", 0.3094, 0.864, 0.5253], ["O", 0.071, 0.8004, 0.4751], ["O", 0.7875, 0.4379, 0.2716], ["O", 0.8979, 0.6183, 0.3383], ["O", 0.0267, 0.3987, 0.4972], ["O", 0.9359, 0.1491, 0.6306], ["O", 0.7381, 0.5914, 0.7833], ["Zr", 0.1946, 0.3477, 0.4289], ["Zr", 0.8512, 0.8884, 0.0805], ["O", 0.2884, 0.2096, 0.3387], ["O", 0.7831, 0.8053, 0.4901], ["O", 0.4276, 0.6323, 0.4949], ["O", 0.6399, 0.8136, 0.728], ["O", 0.5019, 0.5721, 0.7469], ["Zr", 0.4707, 0.1989, 0.2923], ["Zr", 0.274, 0.5228, 0.1627], ["O", 0.3566, 0.7661, 0.7311], ["O", 0.5822, 0.3168, 0.3751], ["O", 0.1732, 0.997, 0.084], ["O", 0.8239, 0.8816, 0.8875], ["O", 0.4188, 0.4315, 0.2347], ["O", 0.3389, 0.8515, 0.0485], ["Zr", 0.4057, 0.7827, 0.3786], ["O", 0.7969, 0.3551, 0.7292], ["O", 0.6734, 0.9607, 0.0485], ["Zr", 0.8576, 0.4661, 0.4515], ["O", 0.5752, 0.0382, 0.7102], ["Zr", 0.2353, 0.3806, 0.8744], ["O", 0.4594, 0.0701, 0.9126], ["O", 0.8555, 0.9811, 0.3483], ["O", 0.6665, 0.494, 0.5226], ["O", 0.6477, 0.1, 0.282], ["O", 0.9013, 0.0592, 0.09], ["Zr", 0.7419, 0.1816, 0.6727], ["Zr", 0.5166, 0.4911, 0.3955], ["Zr", 0.0141, 0.9034, 0.8401], ["Zr", 0.6686, 0.9561, 0.3973], ["O", 0.3674, 0.3638, 0.7404], ["Mg", 0.8832, 0.1685, 0.9496], ["O", 0.5773, 0.2685, 0.664], ["O", 0.2569, 0.5572, 0.8328], ["O", 0.5465, 0.8507, 0.4952], ["O", 0.6707, 0.5531, 0.0376], ["O", 0.4557, 0.0678, 0.4187], ["Zr", 0.9159, 0.1262, 0.449], ["O", 0.8917, 0.5813, 0.5881], ["Zr", 0.0487, 0.0808, 0.1994], ["O", 0.1503, 0.4285, 0.2663], ["O", 0.0861, 0.0685, 0.3831]]}, "structure_after_r2scan": {"lattice_angstrom": [[10.873, 0.082, 0.213], [0.082, 11.095, 0.178], [0.213, 0.178, 11.03]], "sites_fractional": [["O", 0.1887, 0.6749, 0.0705], ["O", 0.305, 0.6655, 0.2732], ["O", 0.1536, 0.7669, 0.8461], ["O", 0.362, 0.3107, 0.9982], ["O", 0.8587, 0.3167, 0.0493], ["O", 0.961, 0.792, 0.9873], ["Zr", 0.9319, 0.79, 0.357], ["Zr", 0.8026, 0.7396, 0.6568], ["Zr", 0.7603, 0.2659, 0.2501], ["O", 0.7525, 0.0599, 0.522], ["Zr", 0.6375, 0.4641, 0.7088], ["O", 0.949, 0.2102, 0.2608], ["O", 0.7917, 0.7875, 0.2113], ["Zr", 0.6486, 0.9945, 0.8451], ["Zr", 0.4265, 0.1847, 0.743], ["O", 0.6032, 0.283, 0.1465], ["Zr", 0.2266, 0.8205, 0.182], ["O", 0.0899, 0.3362, 0.7565], ["O", 0.1358, 0.1988, 0.0896], ["O", 0.1252, 0.9653, 0.6937], ["Zr", 0.8014, 0.4717, 0.953], ["Zr", 0.7458, 0.609, 0.2166], ["Zr", 0.516, 0.93, 0.0997], ["O", 0.5619, 0.8713, 0.2609], ["O", 0.9556, 0.5257, 0.8483], ["O", 0.424, 0.0865, 0.145], ["Zr", 0.145, 0.7882, 0.6211], ["O", 0.1293, 0.456, 0.0321], ["O", 0.334, 0.4174, 0.4943], ["O", 0.8183, 0.2681, 0.445], ["Mg", 0.0093, 0.4833, 0.6749], ["O", 0.3413, 0.0805, 0.628], ["O", 0.2476, 0.1761, 0.843], ["O", 0.1675, 0.6066, 0.6266], ["Zr", 0.2961, 0.1264, 0.0187], ["O", 0.3151, 0.8995, 0.3144], ["Zr", 0.5193, 0.4099, 0.0442], ["O", 0.0073, 0.0925, 0.8633], ["O", 0.9623, 0.7982, 0.7049], ["Mg", 0.5838, 0.7132, 0.8378], ["O", 0.1399, 0.182, 0.5226], ["O", 0.5727, 0.6302, 0.307], ["O", 0.6395, 0.3948, 0.8944], ["Zr", 0.0427, 0.6254, 0.9632], ["Zr", 0.2785, 0.0454, 0.4454], ["Zr", 0.3344, 0.5293, 0.6515], ["Mg", 0.0371, 0.3378, 0.143], ["O", 0.7442, 0.1495, 0.8177], ["O", 0.6272, 0.8181, 0.9783], ["O", 0.0482, 0.8515, 0.2163], ["Zr", 0.4662, 0.9114, 0.6416], ["O", 0.4003, 0.5611, 0.019], ["Zr", 0.3184, 0.7037, 0.9145], ["Zr", 0.0997, 0.1554, 0.7116], ["O", 0.8914, 0.5763, 0.0752], ["O", 0.3134, 0.8569, 0.5459], ["O", 0.0703, 0.7984, 0.4666], ["O", 0.76, 0.44, 0.295], ["O", 0.8842, 0.6125, 0.3471], ["O", 0.0262, 0.4121, 0.5009], ["O", 0.9309, 0.1465, 0.631], ["O", 0.7266, 0.6086, 0.7951], ["Zr", 0.1863, 0.3422, 0.4296], ["Zr", 0.8029, 0.8789, 0.0491], ["O", 0.3072, 0.2064, 0.3506], ["O", 0.7901, 0.8123, 0.4862], ["O", 0.4217, 0.6214, 0.503], ["O", 0.6428, 0.8434, 0.7229], ["O", 0.4854, 0.5763, 0.7472], ["Zr", 0.4891, 0.1877, 0.2926], ["Zr", 0.2721, 0.5234, 0.1666], ["O", 0.4147, 0.805, 0.7908], ["O", 0.572, 0.3068, 0.39], ["O", 0.1921, 0.9794, 0.0772], ["O", 0.8238, 0.9244, 0.8609], ["O", 0.4252, 0.4339, 0.2284], ["O", 0.3757, 0.8236, 0.0493], ["Zr", 0.439, 0.7638, 0.3811], ["O", 0.8044, 0.3757, 0.6623], ["O", 0.6686, 0.0233, 0.0327], ["Zr", 0.8424, 0.4602, 0.4714], ["O", 0.5694, 0.0629, 0.6849], ["Zr", 0.2155, 0.3719, 0.8819], ["O", 0.4588, 0.0678, 0.8965], ["O", 0.8807, 0.979, 0.3423], ["O", 0.6496, 0.501, 0.5228], ["O", 0.6738, 0.107, 0.2847], ["O", 0.8984, 0.0288, 0.0804], ["Zr", 0.7386, 0.1995, 0.6394], ["Zr", 0.5077, 0.4779, 0.3996], ["Zr", 0.0115, 0.9111, 0.8428], ["Zr", 0.6807, 0.9573, 0.3989], ["O", 0.3453, 0.3609, 0.7347], ["Mg", 0.8575, 0.1573, 0.9548], ["O", 0.5712, 0.2955, 0.6762], ["O", 0.2425, 0.5497, 0.8376], ["O", 0.5553, 0.8405, 0.4996], ["O", 0.6613, 0.5342, 0.0723], ["O", 0.4745, 0.0498, 0.4199], ["Zr", 0.9408, 0.1192, 0.4467], ["O", 0.8813, 0.5925, 0.5926], ["Zr", 0.0432, 0.0506, 0.1843], ["O", 0.1524, 0.4129, 0.265], ["O", 0.1084, 0.0456, 0.3567]]}, "run_times": ["r²SCAN and HSE06 on the channel's crystal in our DFT code (4 atoms): 11 s on 16 vCPUs (Intel Xeon).", "melt, quench and vibrations of the glass with PET-MAD, 6 runs (104 atoms): 2,527 to 2,628 s each on 4 vCPUs (AMD EPYC).", "r²SCAN relaxation of the glass in our DFT code, 6 runs (104 atoms): 164 to 568 s each on 16 vCPUs (AMD EPYC).", "levels of the glass in our DFT code, once with HSE06 and twice with dielectric-dependent PBE0, 6 runs (104 atoms): 197 to 679 s each on 16 vCPUs (AMD EPYC, Intel Xeon).", "melt and quench of the insulator on the channel with PET-MAD, 10 runs (284 atoms): 580 to 3,036 s each on 16 vCPUs (AMD EPYC, Intel Xeon).", "r²SCAN relaxation of the stack in our DFT code, 10 runs (374 atoms): 377 to 968 s each on 16 vCPUs (Intel Xeon)."]}